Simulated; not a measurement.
{"material": "amorphous SiO₂/largely crystalline HfO₂ with an oxide layer of 75% Pb and 25% Sr", "family": "dipole layers between amorphous silica and largely crystalline hafnia", "design": {"dopant": "Pb", "codopant": "Sr", "share": 25}, "added_cations_1e14_per_cm2": {"Pb": 5.44, "Sr": 1.81}, "method": "Learned potentials made this structure. NEP89 quenched the two films, and PET-MAD relaxed them, and then, with every mass set to 25 u, melted the middle of the stack at 5000 K, held it at 3200 K for 4.5 ps, cooled it to 1400 K in 9 ps and then to 100 K, and relaxed it. r²SCAN at 500 eV (PAW, Γ point, dipole correction) then relaxed it for up to 12 steps, towards 0.12 eV/Å. Atoms tagged 0 stayed where the potentials put them, and those tagged 2 moved as one body. The undoped stacks' and crystalline oxides' values were calculated beforehand in the DFT code, with the same PAW files. A threshold shift is the vacuum step of a blank, which is the same stack with a layer of HfO₂, less this stack's.", "check_against_measurements": "This method missed its check: for six elements, differences between mean shifts were 0.32 V off, where 0.25 was allowed and predicting no change gives 0.44. That supports a large change's direction, and not its size. The other quantities are unchecked. No measured shift was compared for Pb. Measured with Sr alone, in other stacks: the most negative of five caps of unknown dose (Kirsch et al., Applied Physics Letters, 2008), whose shifts were 0.25 to 0.6 V in size (Sivasubramani et al., VLSI Symposium 2007).", "limits": "There is no silicon channel, gate metal or fixed charge, and the layer was put at the interface by hand. The potentials have no explicit long-range electrostatics. PET-MAD's energies favour large dipoles more than r²SCAN's do, so it probably exaggerates differences between layers. The slab's free faces can set its gap. The melt's height is fixed by an assumed volume for each oxide, which the added thickness mostly repeats.", "note": "This is one small glass. Its step scatters from glass to glass by 0.6 to 1.2 V, depending on the layer, so only the mean of many is a prediction. A state's shares are as the DFT code divides it among the atoms, and another division would give other shares.", "zero_of_the_shifts": "The blank only adds HfO₂ to HfO₂, which should shift nothing, yet its vacuum step lies 0.26 ± 0.05 V from that of the stack with no layer, for an unknown cause. So the zero of these shifts is unsure by about that much, and those from the blank were mostly more negative than the measured ones.", "threshold_shift_of_all_cells_V": {"mean": -1.01, "standard_error": 0.082, "cells": 128, "mean_from_the_stack_with_no_layer": -0.745}, "r2SCAN": {"vacuum_step_hafnia_less_silica_eV": 0.475, "slab_gap_eV": 2.34, "highest_filled_state_shares": {"Si": 0.0, "O": 0.96, "Hf": 0.04, "Sr": 0.0, "Pb": 0.0}, "lowest_empty_state_shares": {"Si": 0.02, "O": 0.35, "Hf": 0.0, "Sr": 0.0, "Pb": 0.62}, "threshold_shift_V": -2.78, "largest_force_left_eV_per_angstrom": 0.145, "dopants": {"Pb": {"effective_coordination_number": 3.2, "oxygen_bond_angstrom": 2.313, "share_of_its_oxygens_on_Si": 0.78, "share_of_its_oxygens_on_Hf": 0.39}, "Sr": {"effective_coordination_number": 5.71, "oxygen_bond_angstrom": 2.625, "share_of_its_oxygens_on_Si": 0.54, "share_of_its_oxygens_on_Hf": 0.69}}, "Si_O_Si_bridges": 41, "oxygens_on_one_Si": 14, "O_O_bonds": 0}, "structure_from_the_learned_potentials": {"cell_angstrom": [10.5, 10.5, 30.0], "elements": "Si O Si Si Si O O Si O O Si O O O O O Si O Si O O O O Si O Si Si O O O O Si O O O Si Si Si O O O Si Si Si Si O Si O O O O O O Si O O Si O O O O O O O O O Si O O Si O O Hf Hf O O O O Hf O Hf O O O O O O O Hf O O O O Hf Hf O O O Hf Hf O O Hf Hf O O O Hf O O O O O O O Hf Hf O Hf O O O O O O O O Hf O Hf O Hf Hf O O Hf O Hf O Hf O Hf Hf O Sr O Sr Pb Pb O O O Pb Pb O O O Pb Pb O", "tags": "0001010000011000011101010110001101000011101101101010110000110100111010112122212111221112112122221221222122112211222122111122111212112112212211111111111111111111", "positions_angstrom": [[4.517, 4.554, 6.444], [3.075, 4.313, 7.137], [4.161, 9.939, 6.461], [7.982, 9.925, 14.736], [8.043, 7.101, 6.526], [4.248, 0.535, 10.467], [4.951, 3.144, 5.787], [3.866, 0.668, 8.942], [1.1, 3.578, 8.804], [8.564, 9.489, 8.892], [5.426, 1.963, 6.804], [9.708, 10.169, 11.233], [8.201, 2.916, 12.827], [9.339, 2.092, 8.532], [1.422, 2.11, 6.696], [8.844, 5.83, 5.93], [1.598, 0.598, 7.277], [6.265, 9.883, 11.853], [4.777, 0.06, 11.933], [8.079, 8.144, 11.193], [9.036, 8.365, 6.588], [2.436, 7.354, 14.133], [6.899, 2.22, 7.37], [5.286, 5.879, 12.907], [2.257, 0.732, 8.755], [6.96, 8.49, 12.307], [9.225, 8.91, 10.304], [7.51, 6.721, 8.024], [4.508, 1.939, 8.158], [8.569, 0.456, 6.635], [9.906, 6.501, 14.984], [3.611, 6.866, 15.117], [5.689, 4.797, 7.55], [10.339, 4.338, 13.272], [2.621, 10.382, 6.241], [6.006, 6.187, 8.323], [9.541, 4.578, 6.645], [8.461, 1.982, 7.151], [4.59, 8.02, 15.719], [5.485, 5.946, 9.828], [10.452, 7.928, 9.955], [9.264, 9.726, 7.425], [9.857, 4.917, 14.758], [7.21, 3.74, 13.842], [1.624, 3.633, 7.251], [0.1, 1.772, 12.502], [10.149, 0.194, 12.72], [5.227, 0.574, 5.989], [4.677, 5.815, 14.419], [0.638, 4.596, 6.386], [6.207, 2.995, 14.807], [5.017, 7.252, 7.602], [8.886, 0.309, 13.741], [4.002, 5.348, 10.314], [9.304, 4.631, 8.279], [4.519, 5.859, 5.452], [5.155, 7.275, 5.975], [0.322, 10.137, 7.47], [3.998, 5.631, 11.961], [4.733, 1.402, 12.826], [6.736, 7.377, 5.592], [5.905, 7.291, 12.477], [4.384, 8.617, 5.554], [4.37, 9.854, 8.1], [6.652, 0.166, 15.265], [9.804, 3.567, 10.751], [9.726, 3.146, 12.336], [8.979, 3.137, 6.129], [7.532, 8.598, 13.851], [10.008, 3.449, 9.164], [8.21, 4.645, 14.822], [3.861, 3.749, 10.27], [3.675, 2.921, 23.027], [3.914, 7.672, 17.833], [8.919, 1.51, 22.542], [3.678, 1.549, 24.502], [1.928, 4.039, 22.725], [5.465, 3.765, 19.133], [0.177, 2.924, 23.023], [7.3, 2.891, 20.946], [5.435, 2.313, 20.446], [4.483, 1.631, 16.886], [5.424, 1.51, 22.541], [3.673, 6.809, 24.472], [2.48, 9.308, 17.69], [0.109, 8.169, 20.91], [7.409, 8.387, 20.897], [1.93, 9.296, 22.713], [5.541, 5.799, 19.837], [10.216, 1.292, 16.904], [7.176, 4.37, 24.546], [3.493, 2.58, 20.891], [3.672, 4.367, 24.547], [0.179, 8.179, 22.993], [5.424, 5.517, 24.111], [8.924, 4.036, 22.731], [7.607, 7.795, 18.442], [3.682, 9.605, 24.531], [8.929, 0.254, 24.119], [9.452, 10.258, 17.871], [5.424, 4.037, 22.735], [0.178, 4.369, 24.54], [7.179, 8.176, 22.998], [3.684, 0.373, 18.248], [0.175, 6.809, 24.465], [5.421, 6.764, 22.519], [2.732, 10.338, 20.122], [8.897, 7.278, 20.041], [5.433, 9.294, 22.716], [1.928, 6.769, 22.515], [0.756, 9.708, 13.35], [6.397, 4.73, 12.817], [7.173, 1.551, 24.503], [0.18, 9.607, 24.531], [0.178, 1.55, 24.492], [8.944, 3.996, 20.351], [3.68, 8.177, 22.995], [7.173, 6.809, 24.474], [0.364, 3.05, 17.572], [10.16, 8.403, 18.4], [9.208, 3.439, 18.504], [10.193, 5.63, 20.272], [8.92, 6.765, 22.516], [7.182, 9.606, 24.537], [5.281, 0.588, 19.57], [5.25, 6.072, 17.846], [3.755, 5.308, 20.545], [1.927, 5.517, 24.104], [0.237, 0.286, 19.483], [7.173, 2.923, 23.028], [0.225, 2.947, 20.88], [1.284, 8.978, 19.516], [8.926, 5.517, 24.106], [2.276, 7.179, 19.211], [7.597, 5.591, 20.164], [5.431, 0.255, 24.12], [1.932, 1.513, 22.54], [1.831, 5.54, 20.232], [8.928, 9.294, 22.714], [1.931, 0.255, 24.117], [3.818, 9.473, 12.615], [1.694, 1.577, 20.373], [6.432, 9.217, 19.309], [4.917, 7.781, 19.713], [3.756, 4.043, 17.418], [2.173, 1.898, 18.386], [7.207, 7.05, 16.172], [6.744, 2.023, 16.736], [1.349, 7.159, 8.455], [5.074, 9.382, 17.729], [7.745, 0.131, 18.643], [8.786, 9.334, 16.018], [2.068, 8.228, 12.095], [0.672, 8.232, 15.513], [2.932, 6.292, 16.475], [2.798, 6.231, 9.723], [1.608, 4.401, 18.643], [4.391, 10.438, 14.977], [3.229, 2.974, 12.212], [0.162, 4.075, 15.893]]}, "structure_after_r2SCAN": {"cell_angstrom": [10.5, 10.5, 30.0], "elements": "Si O Si Si Si O O Si O O Si O O O O O Si O Si O O O O Si O Si Si O O O O Si O O O Si Si Si O O O Si Si Si Si O Si O O O O O O Si O O Si O O O O O O O O O Si O O Si O O Hf Hf O O O O Hf O Hf O O O O O O O Hf O O O O Hf Hf O O O Hf Hf O O Hf Hf O O O Hf O O O O O O O Hf Hf O Hf O O O O O O O O Hf O Hf O Hf Hf O O Hf O Hf O Hf O Hf Hf O Sr O Sr Pb Pb O O O Pb Pb O O O Pb Pb O", "tags": "0001010000011000011101010110001101000011101101101010110000110100111010112122212111221112112122221221222122112211222122111122111212112112212211111111111111111111", "positions_angstrom": [[4.517, 4.554, 6.444], [3.075, 4.313, 7.137], [4.161, 9.939, 6.461], [8.113, 10.345, 14.636], [8.043, 7.101, 6.526], [4.247, 0.523, 10.456], [4.951, 3.144, 5.787], [3.866, 0.668, 8.942], [1.1, 3.578, 8.804], [8.564, 9.489, 8.892], [5.426, 1.963, 6.804], [9.896, 10.513, 11.028], [8.333, 3.269, 12.881], [9.339, 2.092, 8.532], [1.422, 2.11, 6.696], [8.844, 5.83, 5.93], [1.598, 0.598, 7.277], [6.507, 10.294, 11.703], [5.084, 0.575, 11.87], [8.292, 8.45, 11.346], [9.036, 8.365, 6.588], [2.728, 7.772, 13.87], [6.899, 2.22, 7.37], [5.597, 6.325, 12.939], [2.257, 0.732, 8.755], [7.055, 8.887, 12.288], [9.358, 9.139, 10.323], [7.51, 6.721, 8.024], [4.508, 1.939, 8.158], [8.569, 0.456, 6.635], [10.098, 6.896, 14.798], [3.84, 7.458, 14.98], [5.689, 4.797, 7.55], [10.519, 4.668, 13.163], [2.621, 10.382, 6.241], [6.006, 6.187, 8.323], [9.541, 4.578, 6.645], [8.461, 1.982, 7.151], [4.711, 8.692, 15.577], [5.546, 5.988, 9.84], [10.603, 8.153, 10.06], [9.264, 9.726, 7.425], [10.155, 5.3, 14.668], [7.466, 4.223, 13.891], [1.624, 3.633, 7.251], [0.235, 2.083, 12.445], [10.302, 0.498, 12.545], [5.227, 0.574, 5.989], [5.032, 6.429, 14.46], [0.638, 4.596, 6.386], [6.288, 3.624, 14.75], [5.017, 7.252, 7.602], [8.984, 0.523, 13.471], [4.084, 5.526, 10.473], [9.304, 4.631, 8.279], [4.519, 5.859, 5.452], [5.155, 7.275, 5.975], [0.322, 10.137, 7.47], [4.379, 5.651, 12.112], [5.218, 2.084, 12.348], [6.736, 7.377, 5.592], [5.889, 7.762, 12.263], [4.384, 8.617, 5.554], [4.37, 9.854, 8.1], [6.903, 0.752, 15.163], [9.792, 3.744, 10.716], [9.84, 3.443, 12.327], [8.979, 3.137, 6.129], [7.467, 8.994, 13.881], [10.008, 3.449, 9.164], [8.573, 4.875, 14.943], [3.683, 3.988, 10.348], [3.867, 3.618, 22.869], [4.091, 8.326, 17.712], [9.11, 2.207, 22.384], [3.869, 2.245, 24.344], [2.119, 4.736, 22.567], [5.684, 4.442, 19.018], [0.368, 3.621, 22.865], [7.497, 3.547, 20.787], [5.637, 2.952, 20.306], [4.77, 2.346, 16.969], [5.615, 2.207, 22.383], [3.864, 7.505, 24.315], [2.697, 9.977, 17.549], [0.289, 8.838, 20.743], [7.598, 9.072, 20.747], [2.122, 9.992, 22.555], [5.731, 6.447, 19.726], [10.378, 1.92, 16.707], [7.367, 5.066, 24.388], [3.687, 3.225, 20.709], [3.864, 5.063, 24.39], [0.37, 8.875, 22.836], [5.615, 6.214, 23.953], [9.116, 4.732, 22.573], [7.847, 8.407, 18.322], [3.873, 10.301, 24.374], [9.12, 0.951, 23.961], [9.667, 10.874, 17.679], [5.615, 4.733, 22.578], [0.369, 5.066, 24.382], [7.37, 8.872, 22.84], [3.901, 1.021, 18.184], [0.366, 7.505, 24.307], [5.613, 7.46, 22.361], [2.91, 10.99, 19.994], [9.08, 7.903, 19.961], [5.624, 9.99, 22.558], [2.119, 7.465, 22.357], [0.94, 10.056, 13.175], [6.945, 5.465, 12.948], [7.364, 2.247, 24.345], [0.371, 10.303, 24.374], [0.369, 2.246, 24.335], [9.141, 4.632, 20.192], [3.871, 8.873, 22.837], [7.364, 7.506, 24.316], [0.603, 3.624, 17.467], [10.437, 9.042, 18.157], [9.422, 4.138, 18.322], [10.387, 6.272, 20.143], [9.111, 7.462, 22.358], [7.374, 10.302, 24.379], [5.509, 1.176, 19.517], [5.441, 6.726, 17.707], [3.949, 5.97, 20.426], [2.119, 6.214, 23.946], [0.41, 0.943, 19.302], [7.364, 3.619, 22.871], [0.414, 3.601, 20.716], [1.465, 9.627, 19.343], [9.117, 6.213, 23.948], [2.484, 7.836, 19.076], [7.787, 6.233, 20.077], [5.622, 0.951, 23.962], [2.123, 2.209, 22.382], [2.02, 6.196, 20.098], [9.119, 9.99, 22.556], [2.122, 0.951, 23.96], [4.168, 10.193, 12.867], [1.879, 2.227, 20.252], [6.647, 9.855, 19.147], [5.12, 8.437, 19.549], [3.956, 4.682, 17.299], [2.346, 2.533, 18.246], [7.44, 7.449, 16.157], [7.006, 2.668, 16.718], [1.346, 7.022, 8.731], [5.273, 10.038, 17.574], [7.928, 0.756, 18.382], [9.02, 9.805, 15.861], [2.517, 8.904, 11.97], [0.858, 8.611, 15.388], [3.103, 6.945, 16.332], [2.933, 6.583, 10.08], [1.818, 5.048, 18.527], [4.644, 10.987, 15.065], [3.422, 3.314, 12.431], [0.641, 4.599, 15.743]]}, "run_times": ["melt and quench of 2 cells with the learned potential PET-MAD, 64 runs (160 atoms): 2,044 to 4,398 s each on 4 vCPUs (AMD EPYC, Intel Xeon).", "r²SCAN relaxation, 128 runs (160 atoms): 132 to 1,260 s each on 16 vCPUs (AMD EPYC, Intel Xeon).", "HSE06 single point, 4 runs (160 atoms): 402 to 963 s each on 16 vCPUs (AMD EPYC, Intel Xeon)."]}